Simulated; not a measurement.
{"formula": "BaLaAgSeS2", "space_group": "Cmcm", "property": "spin–orbit splittings at the band edges", "method": {"name": "r²SCAN with spin–orbit coupling", "program": "dft", "known_error": "In our tests on 11 semiconductors with no atom heavier than tellurium, r²SCAN's split-off energies were typically 5% under the measured ones (in Carrier and Wei, arXiv:cond-mat/0403409), while its gaps are usually too narrow, and its spin splittings have had only one test against measurement (Sakano et al., arXiv:1205.3005)."}, "notes": ["The bands, and so the gap, were made self-consistent with spin–orbit coupling, with no atom moved.", "The crystal has an inversion, which with time reversal keeps every level twofold, so no band's spins are split.", "Coordinates of k are in the reciprocal axes of the conventional cell.", "The remaining notes are on the crystal's structure and ground state.", "r²SCAN+rVV10 puts Cu's and Ag's filled d levels too high, so such a compound's gap is typically 0.6 to 1.1 eV too narrow, and can close."], "values": {"r²SCAN_gap_without_the_coupling_eV": 2.09, "r²SCAN_gap_with_the_coupling_eV": 2.05, "valence_top_at": "Γ", "conduction_bottom_at": "zone-boundary point k = (0, 1, 0)", "valence_split_off_energy_eV": 0.13, "valence_spin_splitting_meV": 0, "valence_spin_splitting_coefficient_α_eV_Å": 0, "conduction_spin_splitting_meV": 0, "conduction_spin_splitting_coefficient_α_eV_Å": 0}, "structure": {"cell": {"a": 4.264, "b": 13.93, "c": 11.003}, "sites": [["Ag", "4c", 0, 0.4732, 0.25], ["Ba", "4c", 0, 0.759, 0.25], ["La", "4a", 0, 0, 0], ["Se", "4c", 0, 0.0873, 0.25], ["S", "8f", 0, 0.3659, 0.0652]], "relaxed_in": "r²SCAN+rVV10", "starting_structure": "a calculated one from the Open Quantum Materials Database"}, "ground_state": {"method": "r²SCAN+rVV10", "program": "dft", "energy_above_hull_meV_per_atom": 22, "magnetic_order": "none"}, "notes_on_the_results": {"notes": ["Without the coupling, the valence edge at Γ has three levels within 150 meV. With it, the second pair of levels there lies 82 meV lower than the first, and the third 211 meV lower. That fits one threefold level which the crystal field has split, with a split-off energy of 126 meV, though the levels' orbitals weren't examined.", "Without the coupling, the conduction edge isn't a threefold level that lies clear of the other bands, so it gets no split-off energy."]}, "run_times": {"this_property": ["r²SCAN single point, 2 runs (12 atoms): 13 s (40 k-points) and 13 s (144 k-points) on 4 vCPUs (AMD EPYC).", "r²SCAN single point with band energies, 2 runs (12 atoms, 40 k-points): 13 s (bands at 8 k-points) and 21 s (bands at 52 k-points) on 4 vCPUs (AMD EPYC).", "r²SCAN+SOC single point with band energies (12 atoms, 40 k-points, with a search for the band edges over many further k-points): 25 s on 16 vCPUs (AMD EPYC).", "Together these used 11 vCPU-minutes."]}}